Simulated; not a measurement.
{"formula": "RuZn", "space_group": "P4/nmm", "property": "band gap", "method": {"name": "HSE06, without phonons or spin–orbit coupling", "program": "dft", "known_error": "In our tests HSE06 closed several narrow gaps, of up to 0.3 eV, and an optical one of 0.75 eV. A zero can also be false where the real crystal has a lower symmetry."}, "values": {"band_gap_eV": 0.0}, "structure": {"origin_choice": 2, "cell": {"a": 2.832, "c": 6.733}, "sites": [["Ru", "2c", 0.25, 0.25, 0.1209], ["Zn", "2c", 0.25, 0.25, 0.6258]], "relaxed_in": "r²SCAN", "starting_structure": "a calculated one from the Open Quantum Materials Database"}, "ground_state": {"method": "r²SCAN", "program": "dft", "energy_above_hull_meV_per_atom": 44, "band_gap_eV": 0.0, "magnetic_order": "none"}, "run_times": {"this_property": ["HSE06 single point with band energies (4 atoms, 288 k-points, bands at 5 k-points): 7 s on 16 vCPUs (AMD EPYC)."]}}